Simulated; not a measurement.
{"formula": "Ni4Pt7Al", "space_group": "P-1", "property": "relaxed structure and formation energy", "method": {"name": "r²SCAN", "program": "our DFT code", "known_error": "On magnetic metals in our tests, it missed measured formation enthalpies by 0.08 eV per atom and volumes by 2% on average. Its competing phases and elements may have used any of our builds. Put on one zero, their energies agreed within 0.13 meV per atom in nine of ten, but about one magnetic run in fifty ended in another state."}, "notes": ["A learned potential took the relaxation's first steps, and DFT finished it. No distortion of lower symmetry was looked for, except any that an order of spins or orbitals brings, so the crystal may be unstable against one.", "The values with spin–orbit coupling rest on a further run, with no atom moved and the spins started along c. All the others leave it out. In our tests on six compounds, our DFT code and VASP differed by 0.01 eV per atom on average in the coupling's effect on the formation energy.", "The hull is built from a list of measured and predicted phases of these elements, in the same method. Most of those were relaxed by a learned potential and then loosely by DFT, which in a few left the potential's cell as it was.", "In our tests the cohesive energies of 22 transition metals missed by 0.4 eV per atom on average, and a compound carries its elements' errors in proportion.", "The states at the Fermi level are averaged over about 0.1 eV.", "A label such as Ni1 counts that element's sites, in the structure's order.", "The formation energy is relative to ferromagnetic fcc Ni, fcc Pt and fcc Al.", "Our list of phases has no other structure of this formula, so none was compared.", "r²SCAN can give a metal moments that are too large, or that the real one lacks, and can choose the wrong order."], "structure": {"cell": {"a": 4.711, "b": 5.357, "c": 7.117, "alpha": 76.44, "beta": 71.38, "gamma": 87.99}, "sites": [["Ni", "2i", 0.1707, 0.9155, 0.3356], ["Ni", "2i", 0.3458, 0.3335, 0.6606], ["Pt", "1a", 0, 0, 0], ["Pt", "2i", 0.1592, 0.4187, 0.3398], ["Pt", "2i", 0.3224, 0.8326, 0.6662], ["Pt", "2i", 0.4801, 0.2497, 0.9992], ["Al", "1c", 0, 0.5, 0]], "relaxed_in": "r²SCAN", "before_relaxation": {"source": "a calculated one from the Alexandria database", "space_group": "P-1", "cell": {"a": 4.745, "b": 5.401, "c": 7.17, "alpha": 76.69, "beta": 71.36, "gamma": 88.14}, "sites": [["Ni", "2i", 0.1694, 0.9169, 0.3362], ["Ni", "2i", 0.346, 0.3317, 0.6602], ["Pt", "1a", 0, 0, 0], ["Pt", "2i", 0.1609, 0.42, 0.3388], ["Pt", "2i", 0.323, 0.8308, 0.6668], ["Pt", "2i", 0.4822, 0.2505, 0.9978], ["Al", "1c", 0, 0.5, 0]]}}, "values": {"formation_energy_eV_per_atom": -0.256, "energy_above_hull_meV_per_atom": 81, "cohesive_energy_eV_per_atom": 5.42, "band_gap_eV": 0.0, "states_at_fermi_level_per_eV_per_atom": 0.84, "unenhanced_sommerfeld_coefficient_mJ_per_K2_per_mol_of_atoms": 1.99, "density_g_per_cm3": 16.35, "volume_Å3_per_atom": 13.78, "magnetic_order": "ferromagnetic", "kind_of_order_is_decided_in_this_method": true, "net_moment_μB_per_formula_unit": 4.93, "formation_energy_with_spin_orbit_eV_per_atom": -0.244, "band_gap_with_spin_orbit_eV": 0.0, "states_at_fermi_level_with_spin_orbit_per_eV_per_atom": 0.89, "dimensions_of_bonding": 3, "is_polar": false, "nearest_neighbours_Å": {"Ni–Ni": 2.58, "Pt–Al": 2.59, "Ni–Pt": 2.61, "Pt–Pt": 2.62}, "neighbours": {"Ni1": "3 Ni (1 at 2.60, 1 at 2.72 and 1 at 2.81 Å) and 9 Pt at 2.61 to 2.78 Å [cuboctahedron]", "Ni2": "3 Ni (1 at 2.58, 1 at 2.60 and 1 at 2.81 Å), 8 Pt at 2.62 to 2.72 Å and 1 Al at 2.77 Å [cuboctahedron]", "Pt1": "6 Pt (2 at 2.67, 2 at 2.71 and 2 at 2.75 Å), 2 Al at 2.68 Å and 4 Ni (2 at 2.69 and 2 at 2.71 Å) [cuboctahedron]", "Pt2 and Pt3": "5 Pt at 2.62 to 2.76 Å, 6 Ni at 2.61 to 2.78 Å and 1 Al at 2.65 to 2.69 Å [cuboctahedron]", "Pt4": "2 Al at 2.59 and 2.84 Å, 3 Ni (1 at 2.62, 1 at 2.65 and 1 at 2.75 Å) and 7 Pt at 2.67 to 2.76 Å [cuboctahedron]", "Al": "10 Pt at 2.59 to 2.84 Å and 2 Ni at 2.77 Å [cuboctahedron]"}, "lowest_mixture_of_other_formulas": [{"formula": "NiPt", "space_group": "P4/mmm", "share_of_atoms": 0.5, "formation_energy_eV_per_atom": -0.132, "structure_is_from": "the Materials Project"}, {"formula": "NiPt4Al", "space_group": "Cmmm", "share_of_atoms": 0.5, "formation_energy_eV_per_atom": -0.541, "structure_is_by_analogy": true}], "energy_above_that_mixture_meV_per_atom": 81}, "run_times": {"relaxation_and_ground_state": ["The learned potential PET-OMat, first guess at the structure, which DFT may not use (12 atoms): 8 s on 4 vCPUs (Intel Xeon).", "Our DFT code, r²SCAN single point (12 atoms, 72 k-points, spin-polarised): 39 s on 4 vCPUs (Intel Xeon).", "Our DFT code, r²SCAN single point, 42 runs: from 6 s (12 atoms, 280 k-points, light settings) to 3.6 min (24 atoms, 270 k-points, spin-polarised) on 16 vCPUs, summing to 49 min.", "Our DFT code, r²SCAN relaxation, 4 runs (spin-polarised): from 80 s (12 atoms, 240 k-points, 5 steps) to 5.0 min (24 atoms, 128 k-points, 6 steps) on 16 vCPUs (Intel Xeon), summing to 12 min.", "Our DFT code, r²SCAN single point with band energies, 2 runs (12 atoms, 540 k-points, bands at 290 k-points, spin-polarised): 41 s to 2.0 min each on 16 vCPUs.", "Our DFT code, r²SCAN single point with density of states (12 atoms, 128 k-points, 1,024-point k-mesh for the density of states, spin-polarised): 17 s on 16 vCPUs (AMD EPYC).", "Our DFT code, r²SCAN+SOC single point with density of states (12 atoms, 128 k-points, 1,024-point k-mesh for the density of states): 86 s on 16 vCPUs (AMD EPYC).", "Together these used 18 vCPU-hours."]}}